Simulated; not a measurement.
{"formula": "ThCl4", "space_group": "I4_1/a", "property": "lattice thermal conductivity", "of": {"temperature_K": 300}, "method": {"name": "the phonons' Boltzmann equation with three-phonon, four-phonon and isotope scattering, and wave-like tunnelling between branches, on forces from r²SCAN+rVV10", "program": "The DFT code, phono3py 4.13 and FourPhonon 1.3, with our own scripts for the force constants", "known_error": "In our test of r²SCAN near 300 K on 44 crystals that are bonded in three dimensions, it lay typically 13% above single crystals' measured values and 50% above polycrystals', and one in ten was off by a factor of 2."}, "notes": ["The conductivity is a mean over directions, for the perfect lattice as it is at 0 K, whether or not that survives to this temperature.", "The force constants were fitted to the forces in 128 randomly displaced supercells, with Born charges found by perturbation theory with r²SCAN.", "The strongest bonds set the cubic forces' share, which says little of a loosely held atom.", "The carriers' medians are weighted by the heat that each mode carries, and that of the free path needn't be the product of the other two. These medians follow whichever modes still carry the heat, so more scattering can raise them.", "Branches are counted from the lowest at each wavevector.", "The phonons' mesh has 810 wavevectors, and a listed mode's share of the heat is that of all its equivalent wavevectors together. The modes nearest Γ also stand for the longer waves that the mesh misses, so their shares, and those of the lowest frequencies, depend on the mesh.", "Tunnelling between branches is in the conductivity, and is left out of the shares of the heat and of the medians.", "Wavevectors q are in the reciprocal axes of the conventional cell.", "The vibrations are calculated without spin–orbit coupling, which can shift them with such heavy atoms.", "The remaining notes are on the crystal's structure and ground state.", "The gap of a halide in r²SCAN+rVV10 is typically 25 to 35% too narrow, by our tests."], "values": {"conductivity_W_per_m_K": 2.0, "conductivity_by_axis_W_per_m_K": {"a": 1.5, "b": 1.5, "c": 2.8}, "isotopically_pure_conductivity_W_per_m_K": 2.0, "conductivity_in_100_nm_grains_W_per_m_K": 1.3, "conductivity_by_axis_within_one_100_nm_grain_W_per_m_K": {"a": 0.98, "b": 0.98, "c": 1.9}, "frequency_below_which_heat_is_carried_in_100_nm_grains_cm-1": {"50%": 34, "90%": 101}, "percent_of_heat_by_the_lowest_three_branches_in_100_nm_grains": 77, "lattice_thermal_diffusivity_mm2_per_s": 1.3, "isochoric_heat_capacity_MJ_per_m3_K": 1.48, "heat_carriers": {"median_free_path_nm": 40, "median_speed_km_per_s": 1.9, "median_lifetime_ps": 20, "percent_of_heat_capacity_that_carries_half_the_heat": 0.59}, "frequency_below_which_heat_is_carried_cm-1": {"50%": 29, "90%": 80}, "percent_of_heat_by_frequency_cm-1": {"0 to 20": 31, "20 to 40": 40, "40 to 60": 15, "60 to 80": 5, "80 to 100": 3, "100 to 120": 2, "over 120": 5}, "percent_of_heat_by_branch": {"1": 33, "2": 18, "3": 35, "4": 3, "5": 2, "6": 2, "7 to 30": 7}, "modes_that_carry_the_most_heat": [{"branch": 3, "at": "q = (1/9, 0, 1/5)", "equivalent_wavevectors": 8, "frequency_cm-1": 29, "speed_km_per_s": 3.8, "lifetime_ps": 29, "percent_of_heat": 5.4}, {"branch": 1, "at": "q = (1/9, 0, 0)", "equivalent_wavevectors": 4, "frequency_cm-1": 6, "speed_km_per_s": 1.9, "lifetime_ps": 150, "percent_of_heat": 4.5}, {"branch": 3, "at": "q = (0, 0, 1/5)", "equivalent_wavevectors": 2, "frequency_cm-1": 23, "speed_km_per_s": 4.4, "lifetime_ps": 64, "percent_of_heat": 4.2}, {"branch": 3, "at": "q = (1/9, 0, 0)", "equivalent_wavevectors": 4, "frequency_cm-1": 18, "speed_km_per_s": 3.0, "lifetime_ps": 56, "percent_of_heat": 4.2}, {"branch": 1, "at": "q = (1/9, 0, 1/5)", "equivalent_wavevectors": 8, "frequency_cm-1": 11, "speed_km_per_s": 1.8, "lifetime_ps": 72, "percent_of_heat": 3.0}, {"branch": 3, "at": "q = (1/9, 1/9, 1/5)", "equivalent_wavevectors": 8, "frequency_cm-1": 32, "speed_km_per_s": 3.5, "lifetime_ps": 21, "percent_of_heat": 3.0}, {"branch": 1, "at": "q = (1/9, 1/9, 0)", "equivalent_wavevectors": 4, "frequency_cm-1": 15, "speed_km_per_s": 2.6, "lifetime_ps": 62, "percent_of_heat": 2.8}, {"branch": 2, "at": "q = (1/9, 0, 1/5)", "equivalent_wavevectors": 8, "frequency_cm-1": 16, "speed_km_per_s": 2.0, "lifetime_ps": 48, "percent_of_heat": 2.5}], "heat_capacity_weighted_anharmonic_linewidth_percent_of_frequency": 2.8, "cubic_forces_at_classical_thermal_displacements_percent_of_harmonic": 17, "four_phonon_percent_of_heat_carrying_phonons_scattering": 7, "tunnelling_percent_of_conductivity": 7}, "structure": {"origin_choice": 2, "cell": {"a": 6.379, "c": 12.963}, "sites": [["Th", "4a", 0, 0.25, 0.125], ["Cl", "16f", 0.1624, 0.0266, 0.2981]], "relaxed_in": "r²SCAN+rVV10", "starting_structure": "a calculated one from the Materials Project"}, "ground_state": {"method": "r²SCAN+rVV10", "program": "dft", "energy_above_hull_meV_per_atom": 0, "magnetic_order": "none"}, "notes_on_the_results": {"notes": ["The conductivity would be 8% higher without four-phonon scattering, and unchanged in the relaxation-time approximation.", "Our own correction for the longest sound waves, which phono3py's mesh samples poorly, gives 14% of the conductivity.", "The grains' walls are taken to scatter every phonon. The conductivity in grains includes 0.14 W/(m K) of tunnelling, which was calculated again with the walls' scattering added to the modes' widths. The values by axis within one grain include tunnelling.", "Tunnelling isn't calculated again for the mean values without four-phonon scattering and with one isotope of each element, but is held at 0.14 W/(m K).", "By the fitted force constants, the lowest optical mode at Γ is 83 cm⁻¹, moving the atoms mostly perpendicular to c, with 68% of its kinetic energy on Th and 32% on Cl; and the lowest mode of the waves that double the cell, at q = (1/2, 0, 1/2), is 28 cm⁻¹, moving the atoms mostly perpendicular to c, with 69% of its kinetic energy on Th and 31% on Cl. Under 40 cm⁻¹ the fit can be off by tens of cm⁻¹, and can hide a weak instability. A mode can be low because its atoms are heavy, so these shares needn't show which atom is held most loosely.", "A separate calculation of its harmonic spectrum, by frozen waves, found no imaginary mode at its own wavevectors."]}, "run_times": {"this_property": ["Drawing of randomly displaced supercells: 1 s on 4 vCPUs (AMD EPYC).", "r²SCAN+rVV10 single point, 30 runs: from 9 s (50 atoms, 4 k-points) to 20 s (50 atoms, 9 k-points) on 16 vCPUs (AMD EPYC), summing to 6.0 min.", "r²SCAN+rVV10 single point, 102 runs: from 10 s (30 atoms, 2 k-points) to 33 s (40 atoms, 4 k-points) on 4 vCPUs (AMD EPYC), summing to 36 min.", "r²SCAN DFPT permittivity and Born charges with their ground state (10 atoms, 32 k-points, further k-points of its own for the field's response): 12 s on 16 vCPUs (AMD EPYC).", "phono3py and FourPhonon, phonon Boltzmann transport with three-phonon scattering and randomly sampled four-phonon processes, after a fit of force constants to given forces (10 atoms, 810 three-phonon q-points): 2.4 min on 16 vCPUs (AMD EPYC).", "Together these used 4.7 vCPU-hours."]}}